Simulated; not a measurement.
{"formula": "Nb4Co2In5", "space_group": "P2/m", "property": "orbital make-up of the electronic states", "method": {"name": "r²SCAN, with Löwdin's projections of the states", "program": "our DFT code", "known_error": "In our tests on 61 crystals, our DFT code and VASP agreed within 0.05 eV on a centre and 1 point on a share nine times in ten, but another choice of orbitals often changes a share by 10 to 60% of itself, and typically moves a centre by 0.1 eV, or by 0.3 for an early metal's d and 0.7 for a metal's p."}, "notes": ["Our DFT code projects the states on free atoms' orbitals, made orthogonal by Löwdin's method, and our own script averages over energy, so counts and shares are approximate.", "A shell's centre is the mean energy of the middle 80% of its filled states, over all its element's atoms, and its marks are the means around their 10% and 90% points. Its count includes its share of the bonds, so a formally empty shell has one too.", "Energies are from the Fermi level, and states are counted down to −12 eV, or −17 for Nb 4d, In 5s and In 5p. A shell may have gaps between its marks, so its centre is a mean and needn't be a level. Weight in a distant band can pull a mark far out, and the centre too.", "Densities of states are of both spins, and are converged to about 5%, except beside narrow peaks and in dips. Those at the Fermi level are averaged over about 0.1 eV, so beside a steep edge they take in its tail.", "The rest of the states lies in shells that aren't named, such as most elements' outer s, or in no orbital, as between the atoms. Most metals' empty p shells aren't projected on, so their neighbours' counts and shares take in part of that weight.", "These states are calculated without spin–orbit coupling, which would split In 5p.", "The remaining notes are on the crystal's structure and ground state.", "r²SCAN puts the magnetic metals Cr, Fe and Co too low in energy beside many of their compounds, so one that has been made can seem unstable, most of all where that element is among its competing phases.", "r²SCAN can give a metal moments that are too large, or that the real one lacks, and can choose the wrong order."], "structure": {"cell": {"a": 7.535, "b": 3.021, "c": 9.043, "beta": 94.59}, "sites": [["Nb", "2m", 0.3055, 0, 0.5713], ["Nb", "2m", 0.2888, 0, 0.1645], ["Co", "2n", 0.4202, 0.5, 0.3709], ["In", "1b", 0, 0.5, 0], ["In", "2n", 0.0307, 0.5, 0.3383], ["In", "2n", 0.3608, 0.5, 0.8695]], "relaxed_in": "r²SCAN", "starting_structure": "a calculated one from the Alexandria database"}, "values": {"filled_shells": {"Nb 4d": {"electrons_per_atom": 4.4, "centre_eV": -2.38, "lower_mark_eV": -5.0, "upper_mark_eV": -0.5}, "Co 3d": {"electrons_per_atom": 7.7, "centre_eV": -2.57, "lower_mark_eV": -4.1, "upper_mark_eV": -1.0}, "In 5s": {"electrons_per_atom": 1.0, "centre_eV": -6.26, "lower_mark_eV": -9.0, "upper_mark_eV": -2.5}, "In 5p": {"electrons_per_atom": 2.1, "centre_eV": -3.38, "lower_mark_eV": -7.4, "upper_mark_eV": -0.9}}, "states_at_the_fermi_level_per_eV_per_atom": 0.35, "mean_states_per_eV_per_atom_in_ranges_from_the_fermi_level": {"−1.5 to 0 eV": 0.66, "−0.3 to 0 eV": 0.46, "0 to 0.3 eV": 0.48, "0 to 1.5 eV": 0.81}, "shares_at_the_fermi_level_percent": {"Nb 4d": 61, "Co 3d": 19, "In 5p": 15, "In 5s": 2, "the rest": 4}, "states_at_the_fermi_level_per_eV_per_atom_of_its_element": {"Nb 4d": 0.58, "Co 3d": 0.36, "In 5s": 0.014, "In 5p": 0.11}}, "ground_state": {"method": "r²SCAN", "program": "our DFT code", "energy_above_hull_meV_per_atom": 65, "magnetic_order": "antiferromagnetic"}, "notes_on_the_results": {"notes": ["Within 1.5 eV of the Fermi level the density of states, per eV and atom and averaged over about 0.1 eV, is highest (1.25) at +1.25 eV. Within 1.5 eV of the Fermi level it is lowest (0.35) at the Fermi level."]}, "run_times": {"this_property": ["Our DFT code, r²SCAN single point with density of states (22 atoms, 144 k-points, 880-point k-mesh for the density of states, spin-polarised): 6.5 min on 16 vCPUs (AMD EPYC)."]}}